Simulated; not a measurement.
{"formula": "KPbVCl6", "space_group": "P312", "property": "magnetic ground state among collinear orders", "method": {"name": "r²SCAN+U+rVV10 (U = 1 eV on V)", "program": "dft", "known_error": "On oxides and halides with a U in our tests, it told rightly whether a magnet has a net moment or is an antiferromagnet in 158 of 184, missed measured ordered moments by 0.3 μB on average, and gave an order to 10 of 11 that really have none. Its competing phases and elements may have used any of our builds. Put on one zero, their energies agreed within 0.13 meV per atom in nine of ten, but about one magnetic run in fifty ended in another state."}, "notes": ["The moments are spins alone, and a site's is that within a sphere whose radius is about 0.4 of its atom's shortest bond.", "The values with spin–orbit coupling rest on a further run, with no atom moved and the spins started along c. All the others leave it out.", "In our tests on five chlorides and bromides, the gap in r²SCAN with a U was up to 1.5 eV too narrow."], "caution": "Some of these results are doubtful; see the notes after them.", "structure": {"cell": {"a": 6.967, "c": 6.271}, "sites": [["K", "1a", 0, 0, 0], ["Pb", "1d", "1/3", "2/3", 0.5], ["V", "1f", "2/3", "1/3", 0.5], ["Cl", "6l", 0.3893, 0.0507, 0.7235]], "relaxed_in": "r²SCAN+U+rVV10 (U = 1 eV on V)", "starting_structure": "a calculated one from the Alexandria database"}, "values": {"magnetic_order": "ferromagnetic", "kind_of_order_is_decided_in_this_method": false, "net_moment_μB_per_formula_unit": 2.0, "magnetisation_T": 0.088, "site_moments_μB": {"V": 1.77}, "with_spin_orbit": {"sizes_of_spin_moments_μB": {"V": 1.76}, "net_spin_moment_μB_per_formula_unit": 2.0}, "without_it_on_the_same_k_points": {"sizes_of_spin_moments_μB": {"V": 1.77}, "net_spin_moment_μB_per_formula_unit": 2.0}, "list_of_orders": [{"order": "spins opposed in all of the V–V pairs at 6.27 Å and none at 6.97 Å", "energy_meV_per_magnetic_atom": 0.0}, {"order": "spins opposed in half of the V–V pairs at 6.27 Å and none at 6.97 Å", "energy_meV_per_magnetic_atom": 0.0}, {"order": "parallel spins", "energy_meV_per_magnetic_atom": 0}, {"order": "spins opposed in none of the V–V pairs at 6.27 Å and 2/3 at 6.97 Å", "energy_meV_per_magnetic_atom": 1.0}]}, "ground_state": {"method": "r²SCAN+U+rVV10", "program": "dft", "energy_above_hull_meV_per_atom": 48}, "notes_on_the_results": {"notes": ["By their coarse meshes of k-points, the list's energies can be several meV off.", "The magnetic order is undecided, since the lowest states are too close to rank with confidence. One of them has opposed spins and no net moment, and the values are for another.", "This is the lowest state found from six collinear starts. The list's distances and energies, per V, are from rougher runs with fewer k-points, on the structure relaxed from parallel spins. With the full k-points, and relaxed only where that promised a gain, the best other state lies within 0.1 meV per V of it. The gap depends on the order: in r²SCAN+U+rVV10 and on the same k-points, another state, with opposed spins and no net moment, has a gap that is 0.07 eV wider. In the rougher runs, an opposed order at +1.0 meV per V has a gap in r²SCAN+U+rVV10 that is 0.15 eV wider than parallel spins'. The list leaves out further states, from +1.0 up.", "The electrons with a U may settle in several states, and this is the lowest that a search found in this cell."]}}